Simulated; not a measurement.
{"formula": "Tl3Bi2CrTe6", "space_group": "C2/m", "property": "plasma frequency and Fermi velocity", "method": {"name": "r²SCAN+rVV10", "program": "The DFT code and BoltzTraP2 26.3.1", "known_error": "In our tests on 28 metals, its plasma frequencies missed the measured ones by 13% in the median and were mostly too high, most of all in the magnets Fe and FeSn, at 1.7 and 2.6 times the measured."}, "notes": ["BoltzTraP2 interpolated the bands from 433 irreducible k-points. The sums over the Fermi surface are at 300 K, without spin–orbit coupling. The plasma frequency is Drude's, unscreened. All electrons are taken to have one mean free path λ, which isn't calculated. Correlations that make electrons heavier are left out.", "These are the figures of the magnetic order that is given, and can change much with that order.", "The remaining notes are on the crystal's structure and ground state.", "r²SCAN+rVV10 can give a metal moments that are too large, or that the real one lacks, and can choose the wrong order."], "caution": "Some of these results are doubtful; see the notes after them.", "values": {"plasma_frequency_eV": 0.32, "rms_fermi_velocity_1e5_m_per_s": 2.23, "resistivity_times_mean_free_path_1e-16_ohm_m2": null, "lowest_plasma_frequency_eV": 0.28, "highest_plasma_frequency_eV": 0.34, "resistivity_times_mean_free_path_along_best_axis_1e-16_ohm_m2": 983, "resistivity_times_mean_free_path_along_worst_axis_1e-16_ohm_m2": null, "spin_polarisation_of_current_percent": 51}, "structure": {"cell": {"a": 7.582, "b": 13.097, "c": 8.266, "beta": 107.62}, "sites": [["Tl", "2a", 0, 0, 0], ["Tl", "4g", 0, 0.3207, 0], ["Bi", "4h", 0, 0.1651, 0.5], ["Cr", "2d", 0, 0.5, 0.5], ["Te", "4i", 0.2712, 0, 0.7165], ["Te", "8j", 0.2186, 0.3493, 0.7079]], "relaxed_in": "r²SCAN+rVV10", "starting_structure": "a calculated one from the Alexandria database"}, "ground_state": {"method": "r²SCAN+rVV10", "program": "dft", "energy_above_hull_meV_per_atom": 25, "magnetic_order": "ferromagnetic", "kind_of_order_is_decided_in_this_method": false}, "notes_on_the_results": {"notes": ["The plasma frequency is 0.34 eV at 8° from c, 0.33 at 8° from the normal to the bc plane and 0.28 along b, with a root mean square of 0.32.", "The resistivity times λ is 983 × 10⁻¹⁶ Ω m² at 14° from c, 1100 at 14° from the normal to the bc plane and 1600 along b, with a harmonic mean of 1200. A product of over 999 isn't given as a value, since it is only rough, and the k-mesh's noise can make it far too low.", "The mean plasma frequency is 0.28 eV for the majority spin and 0.16 eV for the minority spin, which add in squares. In these sums the two spins have 0.02 and 0.01 states per eV and atom, with root-mean-square velocities of 2.28 and 2.10 × 10⁵ m/s. With one relaxation time, the current's spin polarisation is 51%, in favour of the majority spin.", "In this method it has few carriers, whose number rests on a slight overlap of the bands, so these figures are only rough.", "The remaining notes are on the crystal's structure and ground state.", "The magnetic order is undecided, since the lowest states are too close to rank with confidence.", "The ground state's bands, in r²SCAN+rVV10, touch or overlap only slightly, and that functional can close a real gap.", "Spin–orbit coupling takes the ground state's density of states at the Fermi level from 0.03 to 0.08 per eV per atom."]}, "run_times": {"this_property": ["r²SCAN+rVV10 single point with band energies, 5 runs (12 atoms, 294 k-points, spin-polarised): from 52 s (bands at 160 k-points) to 2.5 min (bands at 63 k-points) on 16 vCPUs, summing to 7.2 min.", "BoltzTraP2, band interpolation and Boltzmann transport, 3 runs (12 atoms, 5 bands): from 2 s (63 irreducible k-points) to 3 s (433 irreducible k-points) on 4 vCPUs (Intel Xeon), summing to 7 s.", "Together these used 1.9 vCPU-hours."]}}